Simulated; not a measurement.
{"formula": "LaYPTe", "space_group": "R3m", "property": "plasma frequency and Fermi velocity", "method": {"name": "r²SCAN+rVV10", "program": "The DFT code and BoltzTraP2 26.3.1", "known_error": "In our tests on 28 metals, its plasma frequencies missed the measured ones by 13% in the median and were mostly too high, most of all in the magnets Fe and FeSn, at 1.7 and 2.6 times the measured."}, "notes": ["BoltzTraP2 interpolated the bands from 512 irreducible k-points. The sums over the Fermi surface are at 300 K, without spin–orbit coupling. The plasma frequency is Drude's, unscreened. All electrons are taken to have one mean free path λ, which isn't calculated. Correlations that make electrons heavier are left out."], "values": {"plasma_frequency_eV": 2.85, "rms_fermi_velocity_1e5_m_per_s": 3.91, "resistivity_times_mean_free_path_1e-16_ohm_m2": 25.2, "lowest_plasma_frequency_eV": 0.99, "highest_plasma_frequency_eV": 3.42, "resistivity_times_mean_free_path_along_best_axis_1e-16_ohm_m2": 17.9, "resistivity_times_mean_free_path_along_worst_axis_1e-16_ohm_m2": 139}, "structure": {"cell": {"a": 4.175, "c": 22.462}, "sites": [["La", "3a", 0, 0, 0], ["Y", "3a", 0, 0, 0.1929], ["P", "3a", 0, 0, 0.5933], ["Te", "3a", 0, 0, 0.4337]], "relaxed_in": "r²SCAN+rVV10", "starting_structure": "a calculated one from the Alexandria database"}, "ground_state": {"method": "r²SCAN+rVV10", "program": "dft", "energy_above_hull_meV_per_atom": 94, "magnetic_order": "none"}, "notes_on_the_results": {"notes": ["The plasma frequency is 3.42 eV in the ab plane and 0.99 along c, with a root mean square of 2.85. On their own k-mesh, these sums have 0.57 states per eV and atom at the Fermi level.", "The resistivity times λ is 17.9 × 10⁻¹⁶ Ω m² in the ab plane and 139 along c, with a harmonic mean of 25.2."]}, "run_times": {"this_property": ["r²SCAN+rVV10 single point with band energies, 2 runs (4 atoms, 400 k-points): 11 s (bands at 88 k-points) and 17 s (bands at 213 k-points) on 4 vCPUs (AMD EPYC).", "r²SCAN+rVV10 single point with band energies, 3 runs (4 atoms, 400 k-points): from 8 s (bands at 320 k-points) to 11 s (bands at 512 k-points) on 16 vCPUs (AMD EPYC), summing to 29 s.", "BoltzTraP2, band interpolation and Boltzmann transport, 3 runs (4 atoms, 1 band): from 2 s (88 irreducible k-points) to 3 s (512 irreducible k-points) on 4 vCPUs (AMD EPYC), summing to 7 s.", "Together these used 10 vCPU-minutes."]}}